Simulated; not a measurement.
{"formula": "La2Mg12Ga7", "space_group": "P-3", "property": "relaxed structure and formation energy", "method": {"name": "r²SCAN", "program": "dft", "known_error": "On alloys and other crystals with few anions or none in our tests, it missed measured formation enthalpies by 0.05 eV per atom and volumes by 1.5% on average. Its competing phases and elements may have used any of our builds. Put on one zero, their energies agreed within 0.13 meV per atom in nine of ten, but about one magnetic run in fifty ended in another state."}, "notes": ["A learned potential took the relaxation's first steps, and DFT finished it. No distortion of lower symmetry was looked for, except any that an order of spins or orbitals brings, so the crystal may be unstable against one.", "The hull is built from a list of measured and predicted phases of these elements, in the same method. Most of those were relaxed by a learned potential and then loosely by DFT, which in a few left the potential's cell as it was.", "The states at the Fermi level are averaged over about 0.1 eV.", "A label such as Mg1 counts that element's sites, in the structure's order.", "The formation energy is relative to double hcp La, hcp Mg and α-Ga.", "Our list of phases has no other structure of this formula, so none was compared."], "values": {"formation_energy_eV_per_atom": -0.293, "energy_above_hull_meV_per_atom": 27, "cohesive_energy_eV_per_atom": 2.59, "band_gap_eV": 0.0, "states_at_fermi_level_per_eV_per_atom": 0.38, "unenhanced_sommerfeld_coefficient_mJ_per_K2_per_mol_of_atoms": 0.9, "density_g_per_cm3": 3.81, "volume_Å3_per_atom": 21.93, "magnetic_order": "none", "dimensions_of_bonding": 3, "is_polar": false, "nearest_neighbours_Å": {"Mg–Ga": 2.75, "La–Ga": 3.3}, "neighbours": {"La": "6 Ga (3 at 3.30 and 3 at 3.33 Å) and 12 Mg at 3.64 to 3.87 Å", "Mg1": "4 Ga at 2.75 to 2.81 Å, 5 Mg at 3.09 to 3.15 Å and 3 La (1 at 3.64, 1 at 3.69 and 1 at 3.77 Å)", "Mg2": "4 Ga at 2.77 to 2.88 Å, 7 Mg (1 at 3.09, 2 at 3.15 and 4 at 3.34 Å) and 1 La at 3.87 Å", "Ga1": "6 Mg at 2.77 Å", "Ga2": "7 Mg at 2.75 to 2.88 Å and 2 La at 3.30 and 3.33 Å"}, "lowest_mixture_of_other_formulas": [{"formula": "Mg5Ga2", "space_group": "Ibam", "share_of_atoms": 0.5, "formation_energy_eV_per_atom": -0.142, "structure_is_from": "the Materials Project"}, {"formula": "LaMg2Ga2", "space_group": "I4/mmm", "share_of_atoms": 0.476, "formation_energy_eV_per_atom": -0.523, "structure_is_from": "OQMD"}, {"formula": "Mg", "share_of_atoms": 0.024}], "energy_above_that_mixture_meV_per_atom": 27}, "structure": {"cell": {"a": 11.086, "c": 4.326}, "sites": [["La", "2d", "1/3", "2/3", 0.2409], ["Mg", "6g", 0.0444, 0.4295, 0.749], ["Mg", "6g", 0.1104, 0.264, 0.2501], ["Ga", "1a", 0, 0, 0], ["Ga", "6g", 0.131, 0.7093, 0.7468]], "relaxed_in": "r²SCAN", "before_relaxation": {"source": "a calculated one from the Alexandria database", "space_group": "P-3", "cell": {"a": 11.159, "c": 4.336}, "sites": [["La", "2d", "1/3", "2/3", 0.2389], ["Mg", "6g", 0.0439, 0.4297, 0.7494], ["Mg", "6g", 0.1097, 0.2646, 0.251], ["Ga", "1a", 0, 0, 0], ["Ga", "6g", 0.1329, 0.7098, 0.7472]]}}, "notes_on_the_results": {"notes": ["The relaxed crystal is itself among the listed phases, one from Alexandria.", "No moments survive from a start with parallel spins."]}, "run_times": {"relaxation_and_ground_state": ["The learned potential PET-MAD, first guess at the structure, which DFT may not use (21 atoms): 10 s on 4 vCPUs (AMD EPYC).", "r²SCAN single point, 4 runs (21 atoms): from 18 s (81 k-points, spin-polarised, light settings) to 1.9 min (24 k-points, spin-polarised) on 4 vCPUs, summing to 3.2 min.", "r²SCAN relaxation (21 atoms, 84 k-points, 4 steps): 75 s on 4 vCPUs (Intel Xeon Platinum 8175M).", "r²SCAN single point with band energies (21 atoms, 96 k-points, bands at 104 k-points): 42 s on 4 vCPUs (AMD EPYC 9R45).", "Together these used 21 vCPU-minutes."]}}